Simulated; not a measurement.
{"stack_from_the_bottom_up": "Ru(0001) | about 10 Å of melt-quenched TaN | Ru(0001)", "subject": "The electrical resistance and the adhesion of a thin melt-quenched film between two conductors, as at the floor of a via in a chip's wiring.", "series": ["Conductors on both sides of about 10 Å of melt-quenched TaN (what changes is the conductor)", "Ru(0001) | about 10 Å of melt-quenched TaN | another conductor (what changes is that conductor, and with it the match of the lattices)", "Films of melt-quenched TaN between two crystals of Ru(0001) (what changes is the film's thickness)", "Liners between two crystals of Ru(0001) (what changes is the liner, which is one sheet, a film of about 1 nm, or a few such films)"], "method": {"structure": "Plane-wave PAW r²SCAN in our DFT code, at 0 K, with a smooth cutoff centred on 510 eV and no spin–orbit coupling. The slab has 184 atoms and 76 Å², with vacuum beyond it and a dipole correction. Its crystals share one plane lattice, at which each bulk was relaxed along the normal. Each lead's outer planes keep that bulk's spacing, and the upper ones move as one block. The rest was relaxed with 12 k-points in the plane and 0.2 eV of Gaussian smearing, without spin.", "search": "The film's atoms were placed at random and heated to 5250 K between frozen leads, at a chosen density, on the learned potential PET-MAD-XS. It was cooled at once or within up to 7 ps (with every mass set to 40 u), and then briefly warmed to 700 K with the leads and its thickness free. Of 45 such quenches, PET-MAD picked the lowest that kept both leads whole and were nowhere much ordered, or else the least ordered. r²SCAN relaxed 3, which can order one further, and its lowest is given. So they're small samples of a very fast quench, chosen against order, and neither the film's lowest form nor a deposited film.", "resistance": "Landauer transmission at zero bias between two semi-infinite perfect crystals, from plane-wave PAW DFT in our DFT code, in r²SCAN, PBEsol and LAK (the meta-GGA of Lebeda, Aschebrock and Kümmel), all on one structure. The junction's potential comes from a slab of 316 atoms, with about 15 Å or more of each crystal, k-points that span 38 Å or more, a Gaussian smearing of 0.1 eV and no search for lower electronic states. Each crystal's potential comes from a bulk run of its own. The plane waves fade out smoothly around 510 eV in r²SCAN, 480 eV in PBEsol and 570 eV in LAK. The conductance per area, G, is averaged over the electrons' energies at 300 K, with the atoms at rest, and is summed over 74 inequivalent k-points in r²SCAN, on a fixed mesh of 12×12. With G₁ and G₂ the perfect crystals' ballistic conductances, the specific resistance is 1/G − (1/G₁ + 1/G₂)/2, a formula that takes the arriving electrons' directions to be randomised. 1 fΩ m² is 10⁻¹⁵ Ω m².", "adhesion": "The stack is parted at the weakest rigid cut that was found, which may run through the film, along one of its faces or just inside a lead. The rigid work of separation leaves each half's atoms as they were. The potentials ranked 55 partings, and r²SCAN their best 2. The relaxed work is the same cut's, and is lowered by any energy that the quenched film frees by rearranging, so that cut or another may relax to much less. The whole film is also parted rigidly from each lead, which strips off any of its light atoms that have bonded to that lead, and can leave one with no neighbour. Each half keeps the stack's plane lattice, and for the relaxed work was shaken and relaxed by r²SCAN, with no search for reconstructions. The energies are single points with 24 k-points and 0.15 eV of smearing, extrapolated to none, each with a search for lower electronic states, which tries other magnetic orders in r²SCAN only. PBEsol and RPBE use r²SCAN's structures, scaled evenly to their own mean volume of the two leads."}, "checks_and_errors": {"resistance": "This method missed its lab check. On sharp joins of 27 pairs of elemental metals, the main method differed from the resistances measured in cold, mostly sputtered multilayers by a factor of 1.8 on average, with 16 too high, and several off by over threefold. A magnet counted by a quarter of the sum of its two spins' resistances. Without the 4 pairs that mix most in those samples the mean factor was 1.6. Where two pairs' measurements differ by over 75%, it ordered them rightly 83% of the time. Through a layer of h-BN it was many orders of magnitude under the one measurement, whose transferred sheet may not have been in clean contact. We found no usable measurement for a conducting liner, a residue or a compound's join. As a second code, SIESTA with TBtrans repeated 88 of our smaller junctions in PBEsol, on the same structures and by the same formula. Of those, 53 had a liner or residue, and 81 were drawn at random. It gave no result on 2 more. It hadn't finished 2 more. Our DFT code's whole resistance differed from SIESTA's by a median 1.9%, and by at most 17%.", "adhesion": "Works of adhesion missed our lab check, on 12 similar pairs, nearly all with Cu. Clean cells at 0 K differed from the measurements, most of which were made hot, by 99% of their size on average (10 too high).", "our_tests_of_these_stacks": "In 12 stacks without a quenched film, longer leads with refined k-points moved the resistance by under 4%, but by 9% through graphene, and in eight denser k-points moved the work by under 1%. The other samples show how much the arrangement matters. No wider repeat or slower quench was tried.", "limits": "Each sample is one small periodic patch, whose atoms are at rest. Semilocal functionals can make an oxide or a nitride conduct too well."}, "layers_in_r²SCAN": {"lower Ru": {"crystal": "hcp", "surface_cells": 12, "principal_strains_in_the_plane_percent": [0.0, 0.0], "strain_along_the_normal_percent": 0.0}, "TaN": {"atoms": {"Ta": 32, "N": 32}, "atoms_per_nm2": 84.2, "range_of_their_heights_A": 9.2}, "upper Ru": {"crystal": "hcp", "surface_cells": 12, "principal_strains_in_the_plane_percent": [0.0, 0.0], "strain_along_the_normal_percent": 0.0, "least_angle_between_its_closest_rows_and_those_of_the_crystal_below_deg": 0}}, "resistance": {"by_method": {"r²SCAN": {"specific_resistance_fOhm_m2": 4.86, "conductance_per_fOhm_m2": 0.1834, "perfect_crystal's_ballistic_conductance_per_fOhm_m2": 1.69, "percent_of_channels_reflected": 89.2, "change_in_the_resistance_on_every_other_k_point_percent": -0.1}, "PBEsol": {"specific_resistance_fOhm_m2": 4.38, "conductance_per_fOhm_m2": 0.2008, "perfect_crystal's_ballistic_conductance_per_fOhm_m2": 1.68, "percent_of_channels_reflected": 88.1, "change_in_the_resistance_on_every_other_k_point_percent": 0.1}, "LAK": {"specific_resistance_fOhm_m2": 5.33, "conductance_per_fOhm_m2": 0.1689, "perfect_crystal's_ballistic_conductance_per_fOhm_m2": 1.7, "percent_of_channels_reflected": 90.1, "change_in_the_resistance_on_every_other_k_point_percent": -0.2}}, "range_across_methods_as_percent_of_their_mean": 19.5, "what_it_adds_to_a_via_of_10_by_10_nm_in_r²SCAN_ohm": 48.6}, "adhesion": {"the weakest cut": {"rigid_work_of_separation_J_m2": {"r²SCAN": 4.64, "PBEsol": 4.86, "RPBE": 3.83}, "relaxed_work_of_separation_J_m2": {"r²SCAN": 3.25, "PBEsol": 3.47, "RPBE": 2.47}, "where": "The cut leaves 1 N of the film below it and 32 Ta + 31 N above.", "work_functions_of_the_relaxed_faces_in_r²SCAN_eV": {"lower half": 5.09, "upper half": 3.82}}, "lower Ru | TaN": {"rigid_work_of_parting_the_whole_film_from_that_lead_J_m2": {"r²SCAN": 4.74, "PBEsol": 4.98, "RPBE": 3.9}}, "TaN | upper Ru": {"rigid_work_of_parting_the_whole_film_from_that_lead_J_m2": {"r²SCAN": 5.67, "PBEsol": 5.82, "RPBE": 4.9}}}, "other_samples": [{"r²SCAN_energy_over_the_given_form_J_m2": 0.204, "r²SCAN_specific_resistance_fOhm_m2": 4.44, "r²SCAN_rigid_work_of_separation_J_m2": 4.65, "r²SCAN_relaxed_work_of_separation_J_m2": 2.05, "notes": ["The film is disordered, apart from any layering.", "The cut leaves 8 Ta + 7 N of the film below it and 25 N + 24 Ta above.", "As the halves relaxed, 29 of the film's 64 atoms moved by over 0.5 Å, and the furthest went 1.6 Å."]}, {"r²SCAN_energy_over_the_given_form_J_m2": 0.295, "r²SCAN_specific_resistance_fOhm_m2": 5.32, "r²SCAN_rigid_work_of_separation_J_m2": 4.63, "r²SCAN_relaxed_work_of_separation_J_m2": 1.72, "notes": ["The film is disordered, apart from any layering.", "The cut leaves 9 Ta + 8 N of the film below it and 24 N + 23 Ta above.", "As the halves relaxed, 20 of the film's 64 atoms moved by over 0.5 Å, and the furthest went 2.0 Å."]}], "with_copper_for_comparison": {"Cu(111) | about 10 Å of melt-quenched TaN | Cu(111)": {"specific_resistance_fOhm_m2": {"r²SCAN": 3.24, "PBEsol": 3.06, "LAK": 3.36}, "rigid_work_of_separation_J_m2": {"r²SCAN": 2.69, "PBEsol": 2.88, "RPBE": 2.06}, "notes": ["The cut parts the whole film cleanly from the upper lead."]}}, "bonds_and_charges_in_r²SCAN": {"TaN": {"its_atoms": {"Ta": {"atoms": 32, "mean_bader_charge_e": 1.77}, "N": {"atoms": 32, "mean_bader_charge_e": -1.65}}, "their_neighbours": {"N-N": {"shortest_A": 2.5}, "N-Ru": {"shortest_A": 2.01, "within_2.59_A": {"for_each_atom": 0.3, "mean_A": 2.04}}, "N-Ta": {"shortest_A": 1.96, "within_2.59_A": {"for_each_atom": 4.5, "mean_A": 2.17}}, "Ta-N": {"shortest_A": 1.96, "within_2.59_A": {"for_each_atom": 4.5, "mean_A": 2.17}}, "Ta-Ru": {"shortest_A": 2.55, "within_3.48_A": {"for_each_atom": 1.4, "mean_A": 2.86}}, "Ta-Ta": {"shortest_A": 2.72, "within_3.48_A": {"for_each_atom": 7.1, "mean_A": 3.11}}}, "the_leads'_atoms_that_it_touches_beyond_that_range": {"Ru": {"atoms": 24, "mean_bader_charge_e": -0.18}}}, "the leads' deeper relaxed planes": {"lower Ru": {"Ru": {"atoms": 24, "mean_bader_charge_e": 0.01}}, "upper Ru": {"Ru": {"atoms": 24, "mean_bader_charge_e": 0.01}}}, "net_bader_charge_e_per_nm2": {"lower Ru": -0.3, "TaN": 5.2, "upper Ru": -4.9}}, "notes": ["The film is disordered, apart from any layering: in its most ordered slice of 16 heavy atoms, the strongest Bragg peak off the normal has 0.79 of a lattice's amplitude, against 0.69 for random places.", "Of its 32 N atoms, the lower lead bonds to 3 and the upper to none.", "As the halves relaxed, 6 of the film's 64 atoms moved by over 0.5 Å, and the furthest went 0.7 Å.", "r²SCAN found moments of up to 0.9 μB in the rigid upper half, counting the slab's far faces.", "RPBE found moments of up to 0.7 μB in the rigid upper half, counting the slab's far faces."], "structure": {"about": "The relaxed slab. Its first 24 atoms and its next 24 are perfect crystal, which the lower and the upper lead continue.", "cell_A": [[9.3681, 0.0, 0.0], [-4.684, 8.113, 0.0], [0.0, 0.0, 43.0]], "atoms_A": [["Ru", 0.0, 0.0, 8.631], ["Ru", 0.0, 2.704, 8.631], ["Ru", 0.0, 5.409, 8.631], ["Ru", 4.684, 0.0, 8.631], ["Ru", 4.684, 2.704, 8.631], ["Ru", 4.684, 5.409, 8.631], ["Ru", -2.342, 6.761, 8.631], ["Ru", 2.342, 1.352, 8.631], ["Ru", 2.342, 4.057, 8.631], ["Ru", 2.342, 6.761, 8.631], ["Ru", 7.026, 1.352, 8.631], ["Ru", -2.342, 4.057, 8.631], ["Ru", -3.903, 6.761, 6.5], ["Ru", 0.781, 1.352, 6.5], ["Ru", 0.781, 4.057, 6.5], ["Ru", 0.781, 6.761, 6.5], ["Ru", 5.465, 1.352, 6.5], ["Ru", 5.465, 4.057, 6.5], ["Ru", -1.561, 5.409, 6.5], ["Ru", 3.123, 0.0, 6.5], ["Ru", 3.123, 2.704, 6.5], ["Ru", 3.123, 5.409, 6.5], ["Ru", 7.807, 0.0, 6.5], ["Ru", -1.561, 2.704, 6.5], ["Ru", 5.761, 5.491, 33.97], ["Ru", 1.077, 0.083, 33.97], ["Ru", 1.077, 2.787, 33.97], ["Ru", 1.077, 5.491, 33.97], ["Ru", 5.761, 0.083, 33.97], ["Ru", 5.761, 2.787, 33.97], ["Ru", -1.265, 4.139, 33.97], ["Ru", -1.265, 6.844, 33.97], ["Ru", 3.419, 1.435, 33.97], ["Ru", 3.419, 4.139, 33.97], ["Ru", 3.419, 6.844, 33.97], ["Ru", 8.103, 1.435, 33.97], ["Ru", 4.981, 6.844, 36.101], ["Ru", 0.297, 1.435, 36.101], ["Ru", 0.297, 4.139, 36.101], ["Ru", 0.297, 6.844, 36.101], ["Ru", 4.981, 1.435, 36.101], ["Ru", 4.981, 4.139, 36.101], ["Ru", -2.045, 5.491, 36.101], ["Ru", 2.639, 0.083, 36.101], ["Ru", 2.639, 2.787, 36.101], ["Ru", 2.639, 5.491, 36.101], ["Ru", 7.323, 0.083, 36.101], ["Ru", 7.323, 2.787, 36.101], ["Ru", -3.882, 6.762, 14.965], ["Ru", 0.807, 1.389, 15.015], ["Ru", 0.759, 3.998, 14.97], ["Ru", 0.791, 6.746, 15.065], ["Ru", 5.435, 1.397, 15.102], ["Ru", 5.503, 4.058, 14.927], ["Ru", -1.627, 5.415, 14.912], ["Ru", 3.095, 0.004, 15.054], ["Ru", 3.044, 2.778, 15.101], ["Ru", 3.17, 5.374, 15.174], ["Ru", 7.728, 0.051, 15.092], ["Ru", -1.569, 2.707, 14.989], ["Ru", 9.358, -0.006, 12.877], ["Ru", -0.01, 2.681, 12.908], ["Ru", 0.025, 5.425, 12.836], ["Ru", 0.024, 8.104, 12.845], ["Ru", 4.66, 2.702, 12.957], ["Ru", 4.677, 5.418, 12.882], ["Ru", -2.335, 6.777, 12.867], ["Ru", 2.356, 1.358, 12.905], ["Ru", 2.345, 4.049, 12.891], ["Ru", 2.345, 6.755, 12.974], ["Ru", 6.998, 1.345, 12.926], ["Ru", -2.331, 4.061, 12.814], ["Ru", -3.908, 6.767, 10.763], ["Ru", 0.783, 1.353, 10.778], ["Ru", 0.783, 4.05, 10.766], ["Ru", 0.79, 6.769, 10.752], ["Ru", 5.463, 1.358, 10.77], ["Ru", 5.449, 4.052, 10.767], ["Ru", -1.56, 5.412, 10.736], ["Ru", 3.128, 0.013, 10.74], ["Ru", 3.118, 2.711, 10.761], ["Ru", 3.116, 5.408, 10.752], ["Ru", 7.802, 0.0, 10.759], ["Ru", 7.801, 2.691, 10.731], ["Ru", 4.955, 6.861, 27.653], ["Ru", 0.318, 1.478, 27.393], ["Ru", 0.282, 4.164, 27.606], ["Ru", 0.378, 6.838, 27.636], ["Ru", 4.949, 1.359, 27.613], ["Ru", 4.969, 4.147, 27.46], ["Ru", -2.063, 5.421, 27.567], ["Ru", 2.624, 0.107, 27.58], ["Ru", 2.63, 2.792, 27.615], ["Ru", 2.612, 5.504, 27.626], ["Ru", 7.361, 0.073, 27.6], ["Ru", 7.351, 2.77, 27.555], ["Ru", 5.759, 5.476, 29.7], ["Ru", 1.078, 0.096, 29.694], ["Ru", 1.075, 2.805, 29.725], ["Ru", 1.086, 5.49, 29.762], ["Ru", 5.769, 0.105, 29.749], ["Ru", 5.77, 2.788, 29.681], ["Ru", -1.248, 4.13, 29.726], ["Ru", -1.277, 6.848, 29.71], ["Ru", 3.406, 1.43, 29.699], ["Ru", 3.445, 4.144, 29.718], ["Ru", 3.424, 6.85, 29.744], ["Ru", 8.119, 1.455, 29.717], ["Ru", 4.992, 6.842, 31.841], ["Ru", 0.303, 1.439, 31.819], ["Ru", 0.296, 4.142, 31.847], ["Ru", 0.291, 6.849, 31.837], ["Ru", 4.977, 1.443, 31.838], ["Ru", 4.989, 4.134, 31.835], ["Ru", -2.047, 5.489, 31.832], ["Ru", 2.637, 0.085, 31.838], ["Ru", 2.647, 2.789, 31.841], ["Ru", 2.648, 5.49, 31.843], ["Ru", 7.33, 0.094, 31.842], ["Ru", 7.319, 2.789, 31.835], ["Ta", 2.269, 6.827, 19.979], ["Ta", -1.818, 4.557, 17.348], ["Ta", 2.126, 2.694, 18.863], ["N", 3.037, 4.304, 22.779], ["Ta", 1.227, 8.021, 22.518], ["Ta", 4.941, 3.196, 22.977], ["N", 6.789, 2.655, 17.761], ["N", 3.958, 1.669, 18.304], ["N", 4.246, 6.431, 19.541], ["Ta", 3.981, 6.216, 22.803], ["N", 6.943, 3.319, 23.978], ["N", 2.09, 6.835, 17.905], ["N", 5.283, 3.608, 19.662], ["Ta", 6.005, 2.056, 25.395], ["N", 1.163, 0.913, 18.528], ["Ta", 8.057, 1.842, 22.878], ["Ta", 9.145, 0.239, 25.227], ["Ta", 5.798, 5.731, 25.35], ["N", 7.086, 0.6, 24.252], ["Ta", 1.576, 4.974, 17.4], ["N", -0.181, 3.494, 18.579], ["Ta", -0.937, 6.883, 20.576], ["Ta", 4.575, 1.732, 20.362], ["Ta", 2.857, 0.056, 17.621], ["Ta", 1.954, 6.998, 25.349], ["N", 6.216, 1.929, 21.677], ["N", 3.924, 0.412, 21.936], ["Ta", 0.384, 4.264, 20.623], ["Ta", 4.093, 6.568, 17.402], ["N", -0.255, 2.261, 21.113], ["N", 4.093, 2.325, 24.643], ["Ta", 6.091, 5.532, 19.662], ["N", 0.867, 6.168, 21.535], ["N", 3.288, 7.824, 21.738], ["N", 5.288, 4.995, 21.787], ["Ta", 1.628, 2.576, 22.36], ["Ta", 0.192, 0.37, 20.306], ["N", 0.274, 7.102, 24.03], ["N", 0.564, 7.991, 19.683], ["Ta", -2.445, 7.894, 22.9], ["N", 1.977, 4.766, 19.476], ["N", -2.954, 7.341, 20.896], ["Ta", 1.009, 5.17, 23.413], ["N", 5.608, 5.226, 17.636], ["Ta", 5.966, 0.721, 17.908], ["Ta", 7.294, 2.798, 19.836], ["Ta", 3.627, 4.349, 20.695], ["N", 3.87, 6.354, 24.84], ["N", -1.636, 4.796, 20.805], ["Ta", -0.661, 3.599, 25.222], ["N", 0.557, 1.001, 23.438], ["N", 4.679, -0.003, 16.326], ["N", -0.078, 5.299, 16.252], ["N", -1.638, 6.448, 18.575], ["Ta", 4.628, 3.43, 17.284], ["Ta", -2.28, 4.99, 22.773], ["N", 7.804, 0.808, 19.11], ["N", -0.03, 0.037, 16.295], ["Ta", 3.234, 4.353, 25.291], ["N", 1.389, 3.38, 24.444], ["Ta", -0.596, 1.788, 17.427], ["Ta", 2.214, 1.7, 25.241], ["Ta", -0.935, 6.514, 25.45], ["N", -2.644, 7.718, 25.028]]}, "run_times": ["r²SCAN relaxation of a bulk crystal, in our DFT code (2 atoms): 8 s on 8 vCPUs (AMD EPYC).", "r²SCAN relaxation of the bulk crystals on their common plane lattice, in our DFT code (2 atoms): 11 s on 8 vCPUs (AMD EPYC).", "melting and quenching of the film with the learned potentials PET-MAD-XS and PET-MAD (184 atoms): 928 s on 16 vCPUs (Intel Xeon).", "r²SCAN relaxation of the stack, in our DFT code, 3 runs (184 atoms): 73 to 94 s each on one H200.", "r²SCAN single point, in our DFT code, 29 runs (60 to 184 atoms): 42 to 289 s each on one H200.", "search for the weakest rigid cut with the learned potentials PET-MAD-XS and PET-MAD, 3 runs (184 atoms): 123 to 210 s each on 16 vCPUs (AMD EPYC).", "r²SCAN relaxation of one of the parted halves, in our DFT code, 6 runs (61 to 123 atoms): 14 to 40 s each on one H200.", "PBEsol relaxation of a bulk crystal, in our DFT code (2 atoms): 10 s on 8 vCPUs (AMD EPYC).", "PBEsol single point, in our DFT code, 9 runs (60 to 184 atoms): 20 to 85 s each on one H200.", "RPBE relaxation of a bulk crystal, in our DFT code (2 atoms): 10 s on 8 vCPUs (AMD EPYC).", "RPBE single point, in our DFT code, 8 runs (60 to 184 atoms): 20 to 90 s each on one H200.", "RPBE single point, in our DFT code (123 atoms): 58 s on one H100.", "r²SCAN transmission in our DFT code, 3 runs (316 atoms): 227 to 230 s each on one H200.", "PBEsol transmission in our DFT code (316 atoms): 224 s on one H200.", "LAK transmission in our DFT code (316 atoms): 257 s on one H200."]}